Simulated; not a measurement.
{"formula": "AgRuO4", "space_group": "I4_1/a", "property": "band gap", "method": {"name": "HSE06, without phonons or spin–orbit coupling", "program": "dft", "known_error": "We have no test on such magnets, and in our tests on 44 magnetic insulators of 3d metals HSE06 missed the measured gap by 0.7 eV on average."}, "notes": ["Whether the gap is direct is judged in the zone of the magnetic cell, which is twice as large as the crystal's primitive cell and folds its bands.", "In our tests on eight semiconductors of Ru or Ir, HSE06's gaps were 0.3 eV wider than measured on average, and r²SCAN's were the nearer in six.", "An atomic sphere holds only a third to three quarters of a 4d or 5d ion's spin.", "The remaining notes are on the crystal's structure and ground state.", "Without a U, r²SCAN can turn an insulating oxide or halide with moments into a metal.", "r²SCAN can give a metal moments that are too large, or that the real one lacks, and can choose the wrong order."], "caution": "Some of these results are doubtful; see the notes after them.", "structure": {"origin_choice": 2, "cell": {"a": 5.134, "c": 11.762}, "sites": [["Ag", "4a", 0, 0.25, 0.125], ["Ru", "4b", 0, 0.25, 0.625], ["O", "16f", 0.1514, 0.0077, 0.7047]], "relaxed_in": "r²SCAN", "starting_structure": "a calculated one from the Materials Project"}, "values": {"band_gap_eV": 0.77, "gap_type": "direct", "least_direct_gap_eV": 0.77, "sizes_of_the_largest_moments_within_atomic_spheres_μB": {"Ru": 0.36}}, "ground_state": {"method": "r²SCAN", "program": "dft", "energy_above_hull_meV_per_atom": 15, "band_gap_eV": 0.0, "magnetic_order": "antiferromagnetic"}, "notes_on_the_results": {"notes": ["HSE06 can hold up moments and open a false gap in a compound of a 4d or 5d metal that is really a metal, as many ruthenates and molybdates are.", "The structure was relaxed as a metal's, since r²SCAN leaves it no gap.", "The remaining notes are on the crystal's structure and ground state.", "In its magnetic order, a distortion strains the crystal by up to 0.3%, which is averaged out in the structure that is given."]}, "run_times": {"this_property": ["HSE06 single point with band energies, 2 runs (24 atoms, 48 k-points, spin-polarised): 2.1 min (bands at 9 k-points) and 2.5 min (bands at 7 k-points) on 16 vCPUs (AMD EPYC).", "PBEsol+U single point, 4 runs (24 atoms, 8 k-points, spin-polarised): 9 to 21 s each on 4 vCPUs (AMD EPYC), summing to 61 s.", "PBEsol+U search for the lowest filling of the orbitals (24 atoms, 8 k-points, spin-polarised, light settings): 3.2 min on 4 vCPUs (AMD EPYC).", "HSE06 single point with band energies (24 atoms, 48 k-points, bands at 9 k-points, spin-polarised): 39 min on 16 vCPUs (AMD EPYC).", "Together these used 12 vCPU-hours."]}}